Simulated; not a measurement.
{"property": "core-level binding energies and their shifts (XPS)", "surface": "AlN(0001), with NH₂ on three in four of the top Al atoms and NH₃ on the rest", "species": "HfCl4 (hafnium tetrachloride), adsorbed whole. Its Hf is bonded to 3 N of the surface. It accepts 5 hydrogen bonds.", "structure_from": "r²SCAN+rVV10 in our DFT code relaxed it, after a search with a learned potential. It's the lowest structure found in which the adsorbate stays whole, and its reactions, which may lead lower, weren't searched for. In that functional it lies at -1.65 eV from the clean slab and the free adsorbate.", "series": ["Core levels after adsorption of compounds of Hf on AlN(0001), with NH₂ on three in four of the top Al atoms and NH₃ on the rest, changing the ligands", "Core levels after adsorption of the compounds MCl4 on AlN(0001), with NH₂ on three in four of the top Al atoms and NH₃ on the rest, changing the central atom M", "Core levels after adsorption of HfCl4 on NHx-ended nitrides, changing the nitride", "Core levels after adsorption of HfCl4 on AlN(0001), changing how the surface is ended"], "slab": "The slab was cut from the bulk crystal, with 4 bilayers, and H on three in four of the back's N atoms, which fills its bands. The lowest 2 bilayers and those H are held. The best arrangements from annealing with the learned potential PET-MAD-S were at most 0.01 eV lower in DFT. Here its cell has 60 N, 48 Al, 36 H, Hf and 4 Cl in all, on 1.00 nm², which makes 1.00 of the added species per nm². The slab is undoped, so the field of the crystal's spontaneous polarisation isn't screened by carriers. Its lowest empty level lies at its back, which narrows its gap and can take an adsorbate's electron.", "definition": "A binding energy is the energy that takes one electron out of that atom's core shell, with the other electrons relaxed and the nuclei held, as in the main line of an X-ray photoelectron spectrum (XPS). It counts from the clean face's vacuum level, with the substrate's own lines held where they are on the clean face, as spectra are aligned in practice. A measured spectrum counts from the sample's Fermi level, and so lies several eV lower, so it's the distances between the lines here, the substrate's included, that compare with one. A shift is this line less the other, so that a positive one is a higher binding energy. Its initial-state part is the change in the depth of the shell's Kohn–Sham level without a hole, and its final-state part is the rest, which is negative where the hole is better screened. Satellites, multiplets and vibrations are left out.", "method": "Plane-wave PAW DFT in VASP 6.6.1, in r²SCAN, HSE06 and PBEsol, all on that one structure, with a cutoff of 450 eV, real-space projectors, Gaussian smearing of 0.05 eV, the Γ point, and the Coulomb kernel cut off across the vacuum. The PAW files are N_GW, Al_GW, H, Hf_sv_GW and Cl_GW. Each energy is the difference of two self-consistent total energies, with and without the hole (ΔSCF). The hole is spherical and has no spin, and the rest of the core is frozen. The runs have no spin. The electron leaves the slab. Our own classical correction turns the thin slab, with a hole in every cell, into a thick solid with one hole. It treats the hole as a charge in a layered dielectric (after Komsa and Pasquarello, Phys. Rev. Lett. 110, 095505, 2013), whose permittivity is the slab's own answer to a field in r²SCAN. With a hole the bands' fillings are held, with few or no empty bands, so VASP's warnings of too few bands and of their order are expected. The energy is minimised until a step gains under 3 meV, or for at most 16 steps (twice, if those still gain over 30), in PBEsol from the ground state's orbitals, and then in each other functional from the last one's. That aims at the state which grows out of the ground state, though where the hole pulls an empty level down, electrons can drift into it. Charges are Bader's, from critic2, and count the hole's own. They're only a rough guide to a shift, since a hole makes its atom's basin swell, and the border between two atoms of one element moves easily. So a species' gain of Bader electrons overstates what the hole draws from the slab, most of all where its atom is bonded to the surface. A bond here is a distance within about 0.4 Å of the sum of two covalent radii.", "scale": "The calculation gives only differences, so each functional is made to match one measured line of each element, which no shift depends on: Hf 4f7/2 at 14.2 eV from the Fermi level in hafnium (as given by the X-Ray Data Booklet), with HSE06 made to match r²SCAN on HfCl4 gas instead; Cl 2p3/2 at 207.39 eV in HCl gas (as given by Beach, 1985); N 1s at 405.52 eV in NH3 gas (as given by Jana and Herbert, 2023); Al 2p3/2 at 72.7 eV from the Fermi level in aluminium (as given by Preobrajenski et al., 2021), with HSE06 made to match r²SCAN on AlCl3 gas instead. ", "known_errors": "Our lab check was on OH, water and small molecules on oxides, half of them on TiO₂. r²SCAN missed 14 measured shifts between two lines of one element in one sample by 0.30 eV on average, or 11% of their mean size (HSE06 by 0.31 eV and PBEsol by 0.29 eV), and by 1.1 at most, and had the right sign in 14 of the 14 of 0.2 eV or more. It missed 4 distances between lines of unlike elements by 0.34 eV on average, or 0.16% (HSE06 by 0.26 eV and PBEsol by 0.53 eV), and by 0.5 at most. That met our own marks. It had no case like this one, with such a species on this sort of substrate, so these values' errors may be larger. A transition metal's own line in a compound is less sure: r²SCAN missed 6 measured shifts of Ti, Cr, Fe and Co between gases by 0.45 eV on average, or 18% (HSE06 by 0.30 eV). The scale of Hf and Al is set in a metallic crystal, and carries over to other materials less well. On such scales r²SCAN's binding energies of gases were off from measurements by -0.1 to +0.1 eV for Sn, -1.2 to -0.3 eV for Ti, -1.1 to -0.3 eV for Cr, +0.3 to +0.4 eV for Fe and +0.2 to +0.9 eV for Co (at most 0.3%), and no other element was tested. A distance between such a line and another element's has that error too, and shifts between like compounds should be surer. On the molecules by which we chose the PAW files, r²SCAN's shifts differed on average from those of all-electron PySCF, whose whole core relaxes, by 0.04 eV for Hf (2%; 3 molecules; 0.25 eV in the final-state part alone), 0.09 eV for Cl (3%; 7 molecules; 0.03 eV in the final-state part alone), 0.04 eV for N (1%; 8 molecules; 0.02 eV in the final-state part alone) and 0.15 eV for Al (6%; 6 molecules; 0.09 eV in the final-state part alone). In tests on a few insulators and semiconductors, a line moved by 0.03 eV on average and 0.16 at most with the holes twice as far apart, at the same coverage (21 holes, in PBEsol); by 0.03 eV on average and 0.10 at most with a thicker slab (9 holes, in PBEsol); by 0.01 eV on average and 0.08 at most with a finer k-mesh (15 holes, in PBEsol); by 0.03 eV on average and 0.13 at most with a cutoff of 600 eV and exact projectors (9 holes, in r²SCAN). Between our thin slabs of one compound, the distance of the substrate's own lines from each other varies by up to about 0.4 eV (0.7 in SrTiO₃). No shift of a surface species from a free molecule was checked against measurements, and such a one also has the error of the face's vacuum level. The lines are for this coverage, and include the field of the species in the other cells. In three PBEsol tests outside metals, a quarter of the coverage moved a line by 0.14 to 0.37 eV, or 14 to 27% of the species' change to the vacuum level. A line also depends on its structure: bonds 0.02 Å shorter moved one molecule's Hf 4f by 0.22 eV.", "substrate": {"about": "Its own lines are of a hole on one atom near the clean slab's middle, which is only 6 Å under its outermost atoms, moved by their initial-state shifts to the mean of that element's atoms there.", "doubt": "This polar slab has a field of its own, which tilted the inner levels by about 0.38 eV a bilayer in a PBEsol test of one ending. That lowers the top's lines against the substrate's own by roughly 0.55 eV, which isn't taken out, and can be most of a shift.", "binding_energy_eV": {"Al 2p3/2": {"r²SCAN": 77.44, "HSE06": 77.35, "PBEsol": 77.28}, "N 1s": {"r²SCAN": 400.7, "HSE06": 400.76, "PBEsol": 400.84}}, "standard_deviation_of_those_atoms'_levels_in_r²SCAN_eV": {"Al": 0.2, "N": 0.01}, "electronic_permittivity_in_the_slab's_middle_in_r²SCAN": 4.3, "change_of_the_vacuum_level_from_the_clean_face's_in_r²SCAN_eV": 2.83}, "lines": [{"line": "Hf 4f7/2", "atom": "Hf1", "which_is": "Hf in HfCl4, bonded to 4 Cl, and to 3 N of the surface", "atoms_like_it_with_itself": 1, "bond_lengths_ang": {"Cl": [2.48, 2.48, 2.5, 2.51], "surface N": [2.29, 2.33, 2.44]}, "height_over_the_clean_face's_outermost_heavy_atom_ang": 1.6, "binding_energy_eV": {"r²SCAN": 20.42, "HSE06": 20.37, "PBEsol": 20.05}, "shifts": [{"from": "free HfCl4's Hf bonded to 4 Cl", "eV": {"r²SCAN": -3.85, "HSE06": -3.9, "PBEsol": -3.84}, "initial-state_part_in_r²SCAN_eV": -2.54, "final-state_part_in_r²SCAN_eV": -1.31}], "in_r²SCAN": {"bader_charge_without_and_with_the_hole_e": [2.45, 2.44], "species'_gain_of_bader_electrons_with_the_hole": 0.39, "correction_for_the_hole's_images_already_included_eV": 3.67}}, {"line": "Cl 2p3/2", "atom": "Cl2", "which_is": "Cl in HfCl4, bonded to Hf", "atoms_like_it_with_itself": 4, "bond_lengths_ang": {"Hf": [2.51]}, "hydrogen_bonds": ["accepted from N, 2.38 Å from the H"], "height_over_the_clean_face's_outermost_heavy_atom_ang": 2.6, "binding_energy_eV": {"r²SCAN": 201.46, "HSE06": 201.44, "PBEsol": 201.61}, "shifts": [{"from": "free HfCl4's Cl bonded to Hf", "eV": {"r²SCAN": -4.66, "HSE06": -4.71, "PBEsol": -4.53}, "initial-state_part_in_r²SCAN_eV": -3.46, "final-state_part_in_r²SCAN_eV": -1.2}], "in_r²SCAN": {"bader_charge_without_and_with_the_hole_e": [-0.67, 0.04], "species'_gain_of_bader_electrons_with_the_hole": 0.18, "range_of_the_like_atoms'_initial-state_shifts_from_this_one_eV": [-0.19, 0.14], "correction_for_the_hole's_images_already_included_eV": 3.75}}, {"line": "N 1s", "atom": "N3", "which_is": "surface N bonded to 2 H and Al, and to Hf of the species", "atoms_like_it_with_itself": 3, "bond_lengths_ang": {"H": [1.02, 1.02], "Al": [1.88], "species Hf": [2.33]}, "hydrogen_bonds": ["donated to N, 2.33 Å from the H", "donated to N, 2.39 Å from the H"], "height_over_the_clean_face's_outermost_heavy_atom_ang": -0.1, "binding_energy_eV": {"r²SCAN": 401.83, "HSE06": 401.85, "PBEsol": 401.83}, "shifts": [{"from": "the substrate's own line", "eV": {"r²SCAN": 1.13, "HSE06": 1.09, "PBEsol": 0.99}, "initial-state_part_in_r²SCAN_eV": 0.36, "final-state_part_in_r²SCAN_eV": 0.77}], "in_r²SCAN": {"bader_charge_without_and_with_the_hole_e": [-1.58, -1.41], "range_of_the_like_atoms'_initial-state_shifts_from_this_one_eV": [-0.13, 0.07], "correction_for_the_hole's_images_already_included_eV": 3.47}}], "agreement_of_the_functionals": {"shifts_whose_sign_they_agree_on": 3, "shifts_whose_sign_they_disagree_on": 0, "their_mean_span": "0.13 eV, or 4% of the shifts' mean size"}, "clean_face's_top_atoms'_binding_energies_in_r²SCAN_eV": ["N bonded to 2 H and Al, 0.0 Å deep: 401.50", "N bonded to 3 H and Al, 0.0 Å deep: 403.39", "N bonded to 4 Al, 2.5 Å deep: 400.50"], "structure": {"about": "In Å, with z along the outward normal. The atoms with lines are numbered, and the rest of the species and the slab's nearest atoms follow.", "cell_ang": [[10.752, 0.0, 0.0], [-5.376, 9.311, 0.0], [0.0, 0.0, 24.0]], "atoms": ["Hf1 0.00 0.00 0.00", "Cl2 -2.17 -0.81 0.97", "N3 -1.59 0.26 -1.68", "Cl 0.66 -2.18 1.04", "Cl 2.19 0.65 0.96", "Cl -0.75 2.15 0.97", "H -1.85 1.19 -1.34", "H -2.36 -0.31 -1.33", "Al -1.69 0.25 -3.55", "H -1.21 3.07 -0.96", "H 3.15 -0.05 -0.96", "N 0.91 -1.24 -1.69", "H -1.84 -2.19 -0.94", "H 1.82 1.48 -1.25", "N 0.88 1.60 -1.61", "H 0.45 -2.11 -1.42", "H -3.80 1.26 -1.01", "H 1.09 -3.73 -0.92", "H 0.61 2.47 -1.17", "H 1.85 -1.43 -1.35", "H -4.14 -0.66 -0.94", "N 0.07 0.26 -4.17", "N -2.60 1.80 -4.11", "N -2.61 -1.30 -4.10", "H 4.04 1.23 -1.40", "H 2.87 -3.01 -0.98", "N 3.85 0.24 -1.65", "N -1.84 3.50 -1.64", "H -2.78 3.14 -1.40", "H 2.92 2.97 -1.00"]}, "run_times": ["the ground state of a slab in VASP, in PBEsol and then r²SCAN and then HSE06, with its answer to a field (149 atoms): 1,480 s on 16 vCPUs (AMD EPYC).", "a core hole of a slab in VASP, in PBEsol and then r²SCAN and then HSE06, 3 runs (149 atoms): 553 to 888 s each on 16 vCPUs (AMD EPYC, Intel Xeon)."]}